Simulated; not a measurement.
{"formula": "PbMgCr2O8", "space_group": "P-3m1", "property": "electric field gradients and quadrupole couplings", "method": {"name": "r²SCAN", "program": "dft", "known_error": "In our tests on 74 crystals, 83 quadrupole couplings of various elements lay typically 10% from the measured ones, and within 25% four times in five, though small ones can be far off."}, "notes": ["The gradients are for atoms at rest. Vzz is the tensor's principal value of largest size. A coupling is the size of eQVzz/h, for the isotope's tabulated quadrupole moment Q (Stone, IAEA, INDC(NDS)-0833, 2021). A site's number counts its element's sites in the structure's order.", "Spin–orbit coupling is left out, which can move the gradients at and beside Pb. In our tests it moved some heavy elements' by next to nothing, and Bi's in Bi₂Se₃ by over half.", "We haven't compared a gradient at Pb with measurement, so the known error doesn't cover it.", "The remaining notes are on the crystal's structure and ground state.", "In a chromate or an alkali metal's vanadate, the gap in r²SCAN can be too wide, as four were by 15 to 23% in our tests.", "With spin–orbit coupling a gap in r²SCAN is usually too narrow, so it needn't be nearer the real one than the gap without."], "structure": {"cell": {"a": 5.457, "c": 6.786}, "sites": [["Pb", "1a", 0, 0, 0], ["Mg", "1b", 0, 0, 0.5], ["Cr", "2d", "1/3", "2/3", 0.2308], ["O", "2d", "1/3", "2/3", 0.9932], ["O", "6i", 0.1676, 0.8324, 0.3063]], "relaxed_in": "r²SCAN", "starting_structure": "a calculated one from the Alexandria database"}, "values": {"sites": {"Pb": {"Vzz_1e21_V_per_m2": -29.1, "asymmetry": 0.0}, "Mg": {"Vzz_1e21_V_per_m2": -0.52, "asymmetry": 0.0, "Vzz_axis": "along c", "isotope": "25Mg", "quadrupole_coupling_size_MHz": 2.52, "highest_NQR_line_MHz": 0.755}, "Cr": {"Vzz_1e21_V_per_m2": 1.46, "asymmetry": 0.0, "isotope": "53Cr", "quadrupole_coupling_size_MHz": 5.3, "highest_NQR_line_MHz": 2.65}, "O1": {"Vzz_1e21_V_per_m2": 2.28, "asymmetry": 0.0, "isotope": "17O", "quadrupole_coupling_size_MHz": 1.41, "highest_NQR_line_MHz": 0.423}, "O2": {"Vzz_1e21_V_per_m2": 3.48, "asymmetry": 0.21, "isotope": "17O", "quadrupole_coupling_size_MHz": 2.16, "highest_NQR_line_MHz": 0.641}}}, "ground_state": {"method": "r²SCAN", "program": "dft", "energy_above_hull_meV_per_atom": 24, "magnetic_order": "none"}, "run_times": {"this_property": ["r²SCAN single point with electric field gradients (12 atoms, 288 k-points): 20 s on 4 vCPUs (Intel Xeon)."]}}